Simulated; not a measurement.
{"material": "NiBi₂ on ZnO(0001)", "family": "contacts to zinc oxide and gallium oxide", "design": {"semiconductor": "ZnO", "face": "(0001)", "contact": "NiBi2"}, "name": "NiBi₂ on ZnO(0001)", "semiconductor": "ZnO", "semiconductor_face": "(0001)", "contact": "NiBi2", "contact_structure": "relaxed from COD 4003075", "contact_space_group": "C2/m", "spin": "none, so any magnetic order is left out", "terminating_element": null, "segregated_element": null, "method": "Periodic cells of alternating semiconductor and contact, each with two interfaces and its own orientation of the contact, which takes the strain. The learned potential PET-MAD chose each cell's endings and arrangement. Our DFT code then relaxed all but the semiconductor's middle in r²SCAN (PAW, 480 eV). A barrier joins r²SCAN's Fermi level to the bulk's HSE06 band edges through the electrostatic potential in that middle, with spin–orbit coupling in the valence edge. It is the named face's, and the interface energy is the mean of that face's and the opposite one's. The interface energy is against the bulk semiconductor and the strained contact, whose strain energy is the learned potential's, at the chemical potentials given, which are in the middle of any range that is left free, and against the pure element for any added atoms. That with no reservoir has each cell at the potentials that favour it least, of those that the two crystals allow. A relaxation has settled once its forces are under 0.12 eV/Å and the next step promises under 0.03 eV, or once they are under 0.35 eV/Å and two steps have gained under 0.03 eV.", "check_against_measurements": {"summary": "This method failed its comparison with measurements on such contacts. Against published electron barriers of 28 contacts on ZnO and β-Ga₂O₃, it was 0.57 eV off (root mean square), and 0.28 eV too low on average. The difference between two contacts was 0.75 eV off, which is worse than the 0.25 eV of predicting none, as it makes barriers vary with the metal far more than measured ones do. Compounds and interface energies are unchecked. That comparison came before the search was made to favour stoichiometric faces, and a rerun of most of its cases was still worse than predicting none. The calculated gaps of ZnO and β-Ga₂O₃ are only 2.50 and 4.19 eV, against a measured 3.35 (as quoted in Allen's thesis, University of Canterbury, 2008) and 4.88 (as quoted by Mock et al., Physical Review B 96, 245205, 2017), so hole barriers are probably too low. So these values are this method's, and aren't known to be a real contact's.", "properties": {}}, "notes": ["on this polar face the barrier is rough, as the potential's slope in the semiconductor's middle is followed in a straight line to the face", "every interface is clean and at 0 K; the search lets the outer 3 to 4 Å of each crystal mix, which for a reactive metal can take up most or all of the contact, as that may be only 11 Å thick", "the search is short and can miss the lowest arrangement, and the barriers have no image lowering or band bending", "the k-mesh is shifted to leave out the zone's centre, so states at a band's very edge aren't sampled; a negative barrier means that the Fermi level lies in the band, and its size is rough", "VASP supplied the band edges' small steps from the k-mesh to the true extrema, and the spin–orbit shift", "in choosing the cells, any more or less O than a stoichiometric face has was priced at whichever end of the semiconductor's range of chemical potentials favours it least", "the search could add or remove outer atoms, so the element that meets the contact needn't be the one that usually ends this face"], "caution": "Some of these results are doubtful; see the notes after them.", "electron_barrier_eV": -0.69, "hole_barrier_eV": 3.19, "hse06_band_gap_eV": 2.5, "interface_energy_J_per_m2": 1.15, "interface_energy_with_no_reservoir_J_per_m2": 1.15, "values_are": "means over the cells", "cells_without_a_result": 0, "barrier_standard_error_eV": 0.19, "barrier_standard_error_is": "from the 0.27 eV by which such a contact's cells usually scatter", "chemical_potentials_against_the_elements_eV": {"Zn": -1.64, "O": -1.64, "Ni": 0.02, "Bi": 0.02}, "cells": [{"contact_face": "(001)", "contact_strains_percent": [-3.1, -5.5], "area_angstrom2": 72.7, "formula": "Bi36Ni21O72Zn72", "electron_barrier_eV": -0.59, "hole_barrier_eV": 3.09, "interface_energy_J_per_m2": 1.15, "rough_electron_barrier_at_the_opposite_face_eV": 0.99, "k_mesh": [4, 2, 1], "largest_force_eV_per_angstrom": 0.107, "relaxation_settled": true, "thickest_mixed_layer_angstrom": 0.0, "contact_atoms": 57, "contact_atoms_over_3.6_angstrom_from_the_semiconductors": 40, "structure_from_the_learned_potential": {"lattice_angstrom": [[-6.478, 0.0, 0.0], [3.239, -11.219, 0.0], [1.942, -4.211, 41.666]], "species": ["Bi", "Bi", "Bi", "Ni", "Ni", "Ni", "Ni", "Ni", "Ni", "Bi", "Bi", "Bi", "Bi", "Bi", "Bi", "Ni", "Ni", "O", "O", "O", "O", "O", "O", "O", "O", "Zn", "Zn", "Zn", "Zn", "Zn", "Zn", "Zn", "Zn", "O", "O", "O", "O", "O", "O", "O", "O", "Zn", "Zn", "Zn", "Zn", "Zn", "Zn", "Zn", "Zn", "O", "O", "O", "O", "O", "O", "O", "O", "Zn", "Zn", "Zn", "Zn", "Zn", "Zn", "Zn", "Zn", "O", "O", "O", "O", "O", "O", "O", "O", "Zn", "Zn", "Zn", "Zn", "Zn", "Zn", "Zn", "Zn", "O", "O", "O", "O", "O", "O", "O", "O", "Zn", "Zn", "Zn", "Zn", "Zn", "Zn", "Zn", "Zn", "O", "O", "O", "O", "O", "O", "O", "O", "Zn", "Zn", "Zn", "Zn", "Zn", "Zn", "Zn", "Zn", "O", "O", "O", "O", "O", "O", "O", "O", "Zn", "Zn", "Zn", "Zn", "Zn", "Zn", "Zn", "Zn", "Zn", "Zn", "Zn", "Zn", "O", "O", "O", "O", "Zn", "O", "O", "O", "O", "Zn", "Zn", "Zn", "O", "Zn", "Zn", "Zn", "O", "O", "Zn", "O", "Zn", "Zn", "O", "Zn", "O", "O", "O", "Zn", "Ni", "Bi", "Bi", "Bi", "Bi", "Bi", "Bi", "Ni", "Ni", "Ni", "Ni", "Ni", "Ni", "Bi", "Bi", "Bi", "Bi", "Bi", "Bi", "Bi", "Bi", "Bi", "Bi", "Bi", "Bi", "Ni", "Ni", "Ni", "Ni", "Ni", "Ni", "Bi", "Bi", "Bi", "Bi", "Bi", "Bi", "Bi", "Bi", "Bi"], "cartesian_positions_angstrom": [[1.186, -4.017, -16.183], [-4.293, -0.267, -16.163], [0.009, -7.826, -16.035], [-0.109, -1.651, -16.218], [-1.078, -5.437, -16.134], [-2.308, -9.075, -16.096], [-0.78, -3.482, -14.598], [-3.057, -10.934, -14.668], [-1.91, -7.181, -14.328], [-1.9, -1.127, -13.957], [2.422, -8.66, -13.759], [-5.358, -2.102, -13.053], [-2.987, -5.018, -13.215], [0.029, -5.653, -13.21], [-1.211, -9.414, -12.858], [-1.3, -3.099, -12.364], [3.209, -11.086, -12.361], [-3.224, -5.588, -10.894], [-1.563, -8.472, -10.776], [-0.009, -5.612, -10.782], [1.651, -8.404, -10.768], [-4.892, -2.774, -10.736], [-0.032, -11.182, -10.694], [-1.635, -2.823, -10.571], [3.229, -11.206, -10.53], [1.638, -6.568, -10.218], [-1.632, -6.574, -10.212], [-3.308, -3.757, -10.122], [0.124, -9.354, -10.064], [-4.8, -0.914, -10.041], [-1.708, -0.902, -10.109], [-3.25, -9.269, -10.089], [0.036, -3.777, -10.066], [-1.626, -6.55, -8.22], [1.629, -6.53, -8.206], [-3.257, -3.751, -8.15], [-3.225, -9.33, -8.112], [0.02, -9.332, -8.092], [0.002, -3.755, -8.108], [-1.632, -0.937, -8.11], [-4.857, -0.942, -8.069], [-0.001, -5.643, -7.541], [3.224, -11.212, -7.515], [0.001, -11.208, -7.483], [-1.632, -2.81, -7.526], [1.638, -8.38, -7.507], [-3.235, -5.624, -7.534], [-4.862, -2.814, -7.48], [-1.606, -8.4, -7.51], [-1.616, -8.405, -5.533], [-3.235, -5.612, -5.555], [-4.86, -2.811, -5.51], [1.626, -8.401, -5.529], [-0.002, -5.618, -5.557], [-1.623, -2.81, -5.539], [-0.0, -11.214, -5.506], [-0.004, 0.004, -5.527], [-3.236, -9.348, -4.91], [1.621, -6.535, -4.907], [-0.009, -3.75, -4.912], [0.006, -9.341, -4.908], [-1.62, -6.542, -4.906], [-3.236, -3.746, -4.907], [-4.864, -0.933, -4.907], [-1.618, -0.941, -4.909], [-3.239, -9.35, -2.929], [1.619, -6.545, -2.929], [0.0, -3.74, -2.929], [0.0, -9.35, -2.929], [-1.619, -6.545, -2.929], [-3.239, -3.74, -2.929], [-4.858, -0.935, -2.929], [-1.619, -0.935, -2.929], [-1.619, -8.415, -2.296], [-3.239, -5.61, -2.296], [-4.858, -2.805, -2.296], [1.619, -8.415, -2.296], [0.0, -5.61, -2.296], [-1.619, -2.805, -2.296], [0.0, -11.219, -2.296], [0.0, 0.0, -2.296], [-1.619, -8.415, -0.316], [-3.239, -5.61, -0.316], [-4.858, -2.805, -0.316], [1.619, -8.415, -0.316], [0.0, -5.61, -0.316], [-1.619, -2.805, -0.316], [0.0, -11.219, -0.316], [0.0, 0.0, -0.316], [-3.239, -9.35, 0.316], [1.619, -6.545, 0.316], [0.0, -3.74, 0.316], [0.0, -9.35, 0.316], [-1.619, -6.545, 0.316], [-3.239, -3.74, 0.316], [-4.858, -0.935, 0.316], [-1.619, -0.935, 0.316], [-3.239, -9.35, 2.296], [1.619, -6.545, 2.296], [0.0, -3.74, 2.296], [0.0, -9.35, 2.296], [-1.619, -6.545, 2.296], [-3.239, -3.74, 2.296], [-4.858, -0.935, 2.296], [-1.619, -0.935, 2.296], [-1.619, -8.415, 2.929], [-3.239, -5.61, 2.929], [-4.858, -2.805, 2.929], [1.619, -8.415, 2.929], [0.0, -5.61, 2.929], [-1.619, -2.805, 2.929], [0.0, -11.219, 2.929], [0.0, 0.0, 2.929], [-1.625, -8.416, 4.928], [-3.235, -5.616, 4.926], [-4.866, -2.805, 4.92], [1.621, -8.421, 4.926], [0.001, -5.61, 4.932], [-1.624, -2.802, 4.931], [-0.004, -11.218, 4.919], [-0.014, 0.002, 4.929], [-3.24, -9.352, 5.527], [1.622, -6.554, 5.508], [-0.005, -3.737, 5.512], [-0.003, -9.352, 5.51], [-1.617, -6.55, 5.516], [-3.248, -3.744, 5.501], [-4.864, -0.932, 5.494], [-1.633, -0.932, 5.525], [3.23, -11.244, 8.08], [-1.609, -8.421, 8.106], [0.026, -5.606, 8.056], [-1.653, -2.817, 8.065], [1.629, -6.567, 7.521], [-0.006, -9.354, 7.514], [-4.867, -0.924, 7.491], [-3.265, -3.753, 7.504], [-4.856, -2.777, 8.088], [-0.005, -3.728, 7.529], [-1.602, -6.548, 7.533], [-1.657, -0.929, 7.544], [-3.235, -9.357, 7.547], [-0.044, -11.205, 8.13], [-3.237, -5.617, 8.082], [1.605, -8.435, 8.104], [-4.848, -2.719, 10.09], [-1.576, -6.537, 10.649], [-3.223, -9.401, 10.593], [-0.0, -3.637, 10.616], [-3.205, -5.63, 10.092], [-3.322, 0.038, 10.155], [-1.71, -0.936, 10.566], [1.61, -8.491, 10.127], [-3.312, -3.772, 10.735], [-4.891, -0.936, 10.91], [0.085, -5.589, 10.096], [-0.024, -9.342, 10.871], [-1.702, -2.814, 10.09], [-1.603, -8.427, 10.137], [-6.511, -0.071, 10.106], [1.73, -6.634, 10.753], [0.162, -5.498, 12.178], [-1.832, -6.79, 13.485], [-2.777, -10.541, 13.286], [-0.744, -3.151, 13.358], [-4.193, -4.019, 13.508], [1.244, -7.642, 13.566], [-3.022, -0.254, 13.656], [-5.196, -1.678, 14.235], [-0.814, -9.095, 14.287], [0.238, -5.375, 14.552], [-1.562, -10.955, 15.843], [0.482, -3.396, 16.031], [-0.606, -7.201, 16.037], [-2.851, -8.626, 16.098], [-1.835, -4.767, 16.135], [-0.67, -1.009, 16.044], [-3.944, -2.008, 16.925], [1.452, -5.751, 16.974], [0.379, -9.483, 16.933], [-2.176, -10.769, 18.703], [-0.027, -3.279, 18.772], [-1.124, -7.022, 18.769], [-2.222, -0.481, 19.769], [-3.301, -4.201, 19.79], [2.083, -7.974, 19.781], [-4.512, -1.831, 19.763], [0.882, -5.58, 19.779], [-0.204, -9.327, 19.753], [-3.884, 0.006, 21.75], [-4.981, -3.715, 21.749], [0.419, -7.506, 21.761], [0.308, -1.322, 21.773], [-0.778, -5.117, 21.779], [-1.86, -8.867, 21.766], [-3.01, -2.254, 22.854], [-4.087, -6.03, 22.778], [1.342, -9.788, 22.842], [-4.471, 0.241, 24.744], [0.876, -3.52, 24.561], [-0.173, -7.371, 24.659]]}, "structure_relaxed_in_r2scan": {"lattice_angstrom": [[-6.478, 0.0, 0.0], [3.239, -11.219, 0.0], [2.026, -4.143, 41.619]], "species": ["Bi", "Bi", "Bi", "Ni", "Ni", "Ni", "Ni", "Ni", "Ni", "Bi", "Bi", "Bi", "Bi", "Bi", "Bi", "Ni", "Ni", "O", "O", "O", "O", "O", "O", "O", "O", "Zn", "Zn", "Zn", "Zn", "Zn", "Zn", "Zn", "Zn", "O", "O", "O", "O", "O", "O", "O", "O", "Zn", "Zn", "Zn", "Zn", "Zn", "Zn", "Zn", "Zn", "O", "O", "O", "O", "O", "O", "O", "O", "Zn", "Zn", "Zn", "Zn", "Zn", "Zn", "Zn", "Zn", "O", "O", "O", "O", "O", "O", "O", "O", "Zn", "Zn", "Zn", "Zn", "Zn", "Zn", "Zn", "Zn", "O", "O", "O", "O", "O", "O", "O", "O", "Zn", "Zn", "Zn", "Zn", "Zn", "Zn", "Zn", "Zn", "O", "O", "O", "O", "O", "O", "O", "O", "Zn", "Zn", "Zn", "Zn", "Zn", "Zn", "Zn", "Zn", "O", "O", "O", "O", "O", "O", "O", "O", "Zn", "Zn", "Zn", "Zn", "Zn", "Zn", "Zn", "Zn", "Zn", "Zn", "Zn", "Zn", "O", "O", "O", "O", "Zn", "O", "O", "O", "O", "Zn", "Zn", "Zn", "O", "Zn", "Zn", "Zn", "O", "O", "Zn", "O", "Zn", "Zn", "O", "Zn", "O", "O", "O", "Zn", "Ni", "Bi", "Bi", "Bi", "Bi", "Bi", "Bi", "Ni", "Ni", "Ni", "Ni", "Ni", "Ni", "Bi", "Bi", "Bi", "Bi", "Bi", "Bi", "Bi", "Bi", "Bi", "Bi", "Bi", "Bi", "Ni", "Ni", "Ni", "Ni", "Ni", "Ni", "Bi", "Bi", "Bi", "Bi", "Bi", "Bi", "Bi", "Bi", "Bi"], "cartesian_positions_angstrom": [[1.206, -4.058, -16.28], [-4.21, -0.216, -16.193], [-0.012, -7.793, -16.046], [0.067, -1.677, -16.38], [-1.075, -5.408, -16.044], [-2.276, -9.12, -15.963], [-0.758, -3.263, -14.704], [-3.182, -11.077, -14.75], [-1.954, -7.177, -14.284], [-2.056, -1.102, -13.732], [2.367, -8.754, -13.701], [-5.396, -1.993, -13.218], [-3.122, -5.13, -13.093], [-0.059, -5.475, -13.265], [-1.214, -9.322, -12.856], [-1.373, -3.23, -12.414], [3.229, -10.982, -12.391], [-3.234, -5.604, -10.849], [-1.528, -8.47, -10.752], [0.004, -5.612, -10.756], [1.675, -8.411, -10.735], [-4.888, -2.772, -10.755], [-0.005, -11.194, -10.675], [-1.638, -2.835, -10.612], [3.243, -11.207, -10.554], [1.611, -6.578, -10.189], [-1.601, -6.568, -10.195], [-3.32, -3.729, -10.11], [0.149, -9.373, -10.044], [-4.792, -0.931, -10.065], [-1.678, -0.919, -10.1], [-3.221, -9.275, -10.068], [0.047, -3.761, -10.089], [-1.624, -6.555, -8.201], [1.632, -6.535, -8.178], [-3.252, -3.752, -8.139], [-3.212, -9.338, -8.094], [0.03, -9.339, -8.071], [0.003, -3.752, -8.116], [-1.619, -0.944, -8.101], [-4.851, -0.946, -8.078], [0.001, -5.634, -7.544], [3.239, -11.221, -7.512], [0.007, -11.22, -7.489], [-1.625, -2.817, -7.522], [1.649, -8.386, -7.5], [-3.23, -5.624, -7.531], [-4.863, -2.815, -7.488], [-1.593, -8.402, -7.502], [-1.611, -8.406, -5.52], [-3.233, -5.612, -5.545], [-4.859, -2.812, -5.509], [1.631, -8.402, -5.517], [0.0, -5.617, -5.552], [-1.621, -2.812, -5.532], [0.003, -11.218, -5.504], [-0.0, 0.002, -5.52], [-3.23, -9.348, -4.914], [1.622, -6.534, -4.914], [-0.005, -3.749, -4.918], [0.011, -9.344, -4.915], [-1.616, -6.539, -4.911], [-3.236, -3.744, -4.913], [-4.859, -0.934, -4.914], [-1.615, -0.941, -4.915], [-3.239, -9.35, -2.929], [1.619, -6.545, -2.929], [0.0, -3.74, -2.929], [0.0, -9.35, -2.929], [-1.619, -6.545, -2.929], [-3.239, -3.74, -2.929], [-4.858, -0.935, -2.929], [-1.619, -0.935, -2.929], [-1.619, -8.415, -2.296], [-3.239, -5.61, -2.296], [-4.858, -2.805, -2.296], [1.619, -8.415, -2.296], [0.0, -5.61, -2.296], [-1.619, -2.805, -2.296], [0.0, -11.219, -2.296], [0.0, 0.0, -2.296], [-1.619, -8.415, -0.316], [-3.239, -5.61, -0.316], [-4.858, -2.805, -0.316], [1.619, -8.415, -0.316], [0.0, -5.61, -0.316], [-1.619, -2.805, -0.316], [0.0, -11.219, -0.316], [0.0, 0.0, -0.316], [-3.239, -9.35, 0.316], [1.619, -6.545, 0.316], [0.0, -3.74, 0.316], [0.0, -9.35, 0.316], [-1.619, -6.545, 0.316], [-3.239, -3.74, 0.316], [-4.858, -0.935, 0.316], [-1.619, -0.935, 0.316], [-3.239, -9.35, 2.296], [1.619, -6.545, 2.296], [0.0, -3.74, 2.296], [0.0, -9.35, 2.296], [-1.619, -6.545, 2.296], [-3.239, -3.74, 2.296], [-4.858, -0.935, 2.296], [-1.619, -0.935, 2.296], [-1.619, -8.415, 2.929], [-3.239, -5.61, 2.929], [-4.858, -2.805, 2.929], [1.619, -8.415, 2.929], [0.0, -5.61, 2.929], [-1.619, -2.805, 2.929], [0.0, -11.219, 2.929], [0.0, 0.0, 2.929], [-1.625, -8.414, 4.919], [-3.237, -5.61, 4.918], [-4.868, -2.803, 4.914], [1.621, -8.418, 4.917], [0.001, -5.603, 4.924], [-1.628, -2.801, 4.92], [-0.008, -11.215, 4.91], [-0.015, 0.004, 4.917], [-3.24, -9.351, 5.536], [1.621, -6.55, 5.513], [-0.008, -3.729, 5.528], [-0.002, -9.348, 5.517], [-1.618, -6.546, 5.521], [-3.25, -3.736, 5.514], [-4.867, -0.928, 5.506], [-1.634, -0.929, 5.526], [3.216, -11.243, 8.119], [-1.612, -8.419, 8.124], [0.02, -5.6, 8.072], [-1.663, -2.797, 8.111], [1.624, -6.563, 7.509], [-0.003, -9.345, 7.505], [-4.878, -0.918, 7.489], [-3.272, -3.741, 7.507], [-4.866, -2.767, 8.121], [-0.018, -3.716, 7.532], [-1.608, -6.545, 7.522], [-1.661, -0.926, 7.518], [-3.237, -9.357, 7.536], [-0.041, -11.204, 8.139], [-3.241, -5.612, 8.095], [1.61, -8.431, 8.127], [-4.867, -2.715, 10.119], [-1.59, -6.529, 10.685], [-3.216, -9.402, 10.675], [-0.026, -3.625, 10.661], [-3.221, -5.625, 10.09], [-3.326, 0.046, 10.132], [-1.73, -0.922, 10.726], [1.626, -8.478, 10.137], [-3.329, -3.772, 10.751], [-4.902, -0.902, 10.912], [0.067, -5.579, 10.083], [-0.013, -9.338, 10.846], [-1.724, -2.792, 10.118], [-1.609, -8.42, 10.138], [-6.545, -0.069, 10.115], [1.714, -6.62, 10.775], [0.122, -5.507, 12.153], [-1.903, -6.841, 13.506], [-2.877, -10.596, 13.319], [-0.832, -3.184, 13.408], [-4.248, -4.026, 13.566], [1.191, -7.648, 13.589], [-3.052, -0.244, 13.574], [-5.236, -1.695, 14.271], [-0.874, -9.134, 14.32], [0.166, -5.401, 14.528], [-1.667, -10.964, 15.795], [0.462, -3.431, 15.989], [-0.672, -7.219, 16.002], [-2.877, -8.672, 16.273], [-1.83, -4.82, 16.242], [-0.698, -1.087, 16.166], [-4.003, -1.969, 16.849], [1.407, -5.76, 16.879], [0.306, -9.488, 16.84], [-2.037, -10.796, 18.938], [0.126, -3.328, 18.867], [-0.949, -7.06, 18.924], [-2.087, -0.509, 19.666], [-3.17, -4.195, 19.698], [2.208, -7.977, 19.696], [-4.378, -1.864, 19.875], [1.033, -5.591, 19.946], [-0.043, -9.356, 19.903], [-3.916, 0.044, 21.605], [-4.978, -3.652, 21.668], [0.384, -7.445, 21.676], [0.266, -1.274, 21.829], [-0.809, -5.049, 21.833], [-1.899, -8.831, 21.841], [-3.022, -2.162, 22.776], [-4.054, -5.972, 22.58], [1.282, -9.728, 22.745], [-4.38, 0.25, 24.826], [0.984, -3.499, 24.508], [-0.054, -7.27, 24.59]]}}, {"contact_face": "(100)", "contact_strains_percent": [6.3, 0.9], "area_angstrom2": 72.7, "formula": "Bi36Ni18O72Zn72", "electron_barrier_eV": -0.79, "hole_barrier_eV": 3.29, "interface_energy_J_per_m2": 1.14, "rough_electron_barrier_at_the_opposite_face_eV": 1.01, "k_mesh": [6, 2, 1], "largest_force_eV_per_angstrom": 0.101, "relaxation_settled": true, "thickest_mixed_layer_angstrom": 0.0, "contact_atoms": 54, "contact_atoms_over_3.6_angstrom_from_the_semiconductors": 42, "structure_from_the_learned_potential": {"lattice_angstrom": [[0.0, 5.61, 0.0], [-12.955, 0.0, 0.0], [-5.868, -0.209, 42.445]], "species": ["Bi", "Bi", "Bi", "Ni", "Ni", "Ni", "Ni", "Ni", "Ni", "Bi", "Bi", "Bi", "Bi", "Bi", "Bi", "O", "O", "O", "O", "O", "O", "O", "O", "Zn", "Zn", "Zn", "Zn", "Zn", "Zn", "Zn", "Zn", "O", "O", "O", "O", "O", "O", "O", "O", "Zn", "Zn", "Zn", "Zn", "Zn", "Zn", "Zn", "Zn", "O", "O", "O", "O", "O", "O", "O", "O", "Zn", "Zn", "Zn", "Zn", "Zn", "Zn", "Zn", "Zn", "O", "O", "O", "O", "O", "O", "O", "O", "Zn", "Zn", "Zn", "Zn", "Zn", "Zn", "Zn", "Zn", "O", "O", "O", "O", "O", "O", "O", "O", "Zn", "Zn", "Zn", "Zn", "Zn", "Zn", "Zn", "Zn", "O", "O", "O", "O", "O", "O", "O", "O", "Zn", "Zn", "Zn", "Zn", "Zn", "Zn", "Zn", "Zn", "O", "O", "O", "O", "O", "O", "O", "O", "Zn", "Zn", "Zn", "Zn", "Zn", "Zn", "Zn", "Zn", "Zn", "Zn", "Zn", "O", "O", "O", "O", "Zn", "O", "Zn", "O", "Zn", "Zn", "O", "O", "Zn", "O", "O", "O", "O", "Zn", "Zn", "O", "Zn", "Zn", "Zn", "Zn", "Zn", "Zn", "O", "O", "O", "Bi", "Bi", "Bi", "Bi", "Bi", "Bi", "Ni", "Ni", "Ni", "Ni", "Ni", "Ni", "Bi", "Bi", "Bi", "Bi", "Bi", "Bi", "Bi", "Bi", "Bi", "Bi", "Bi", "Bi", "Ni", "Ni", "Ni", "Ni", "Ni", "Ni", "Bi", "Bi", "Bi", "Bi", "Bi", "Bi", "Bi", "Bi", "Bi"], "cartesian_positions_angstrom": [[-0.021, 4.854, -16.462], [-4.369, 4.816, -16.391], [-8.621, 4.816, -16.386], [-2.185, 4.713, -14.781], [-10.808, 4.716, -14.781], [-6.493, 4.421, -14.661], [-0.017, 1.004, -14.559], [-4.28, 0.944, -14.435], [-8.71, 0.949, -14.436], [-0.015, 3.636, -13.44], [-4.311, 3.477, -13.306], [-8.672, 3.48, -13.307], [-6.494, 0.717, -12.893], [-2.182, 0.76, -12.727], [-10.804, 0.758, -12.721], [-3.181, 0.014, -10.718], [-9.777, 0.012, -10.721], [-8.115, 2.846, -10.782], [-4.843, 2.848, -10.781], [-11.33, 2.74, -10.751], [0.001, 5.56, -10.76], [-1.627, 2.744, -10.749], [-6.479, 0.041, -10.679], [-4.823, 4.695, -10.137], [-8.136, 4.693, -10.138], [-0.002, 1.817, -10.148], [-1.565, 4.579, -10.117], [-11.39, 4.575, -10.116], [-3.264, 1.927, -10.064], [-9.693, 1.922, -10.065], [-6.479, 2.002, -10.107], [-8.097, 4.69, -8.155], [-4.857, 4.691, -8.154], [-1.621, 4.654, -8.129], [-11.332, 4.653, -8.128], [-12.955, 1.851, -8.135], [-3.254, 1.873, -8.101], [-9.7, 1.872, -8.101], [-6.477, 1.902, -8.139], [-12.955, 5.595, -7.522], [-6.478, 5.632, -7.539], [-1.607, 2.786, -7.509], [-11.348, 2.784, -7.509], [-9.727, 5.602, -7.516], [-3.228, 5.602, -7.516], [-4.861, 2.83, -7.496], [-8.095, 2.83, -7.497], [-9.716, -0.0, -5.532], [-11.337, 2.801, -5.525], [-6.478, 0.008, -5.551], [-8.095, 2.814, -5.522], [-3.239, -0.0, -5.533], [-4.86, 2.814, -5.522], [0.0, -0.006, -5.534], [-1.618, 2.801, -5.526], [-11.336, 4.671, -4.912], [-0.001, 1.861, -4.91], [-8.094, 4.685, -4.909], [-9.716, 1.869, -4.911], [-4.862, 4.685, -4.91], [-6.478, 1.871, -4.909], [-1.62, 4.671, -4.912], [-3.24, 1.869, -4.911], [-11.336, 4.675, -2.929], [0.0, 1.87, -2.929], [-8.097, 4.675, -2.929], [-9.716, 1.87, -2.929], [-4.858, 4.675, -2.929], [-6.478, 1.87, -2.929], [-1.619, 4.675, -2.929], [-3.239, 1.87, -2.929], [-9.716, 0.0, -2.296], [-11.336, 2.805, -2.296], [-6.478, 0.0, -2.296], [-8.097, 2.805, -2.296], [-3.239, 0.0, -2.296], [-4.858, 2.805, -2.296], [0.0, 0.0, -2.296], [-1.619, 2.805, -2.296], [-9.716, 0.0, -0.316], [-11.336, 2.805, -0.316], [-6.478, 0.0, -0.316], [-8.097, 2.805, -0.316], [-3.239, 0.0, -0.316], [-4.858, 2.805, -0.316], [0.0, 0.0, -0.316], [-1.619, 2.805, -0.316], [-11.336, 4.675, 0.316], [0.0, 1.87, 0.316], [-8.097, 4.675, 0.316], [-9.716, 1.87, 0.316], [-4.858, 4.675, 0.316], [-6.478, 1.87, 0.316], [-1.619, 4.675, 0.316], [-3.239, 1.87, 0.316], [-11.336, 4.675, 2.296], [0.0, 1.87, 2.296], [-8.097, 4.675, 2.296], [-9.716, 1.87, 2.296], [-4.858, 4.675, 2.296], [-6.478, 1.87, 2.296], [-1.619, 4.675, 2.296], [-3.239, 1.87, 2.296], [-9.716, 0.0, 2.929], [-11.336, 2.805, 2.929], [-6.478, 0.0, 2.929], [-8.097, 2.805, 2.929], [-3.239, 0.0, 2.929], [-4.858, 2.805, 2.929], [0.0, 0.0, 2.929], [-1.619, 2.805, 2.929], [-9.719, 0.007, 4.924], [-11.338, 2.8, 4.93], [-6.48, 0.006, 4.923], [-8.099, 2.807, 4.932], [-3.241, -0.0, 4.923], [-4.86, 2.799, 4.93], [-0.002, 0.001, 4.924], [-1.622, 2.792, 4.931], [-11.337, 4.674, 5.5], [-0.0, 1.864, 5.524], [-8.1, 4.681, 5.503], [-9.718, 1.871, 5.522], [-4.862, 4.672, 5.498], [-6.481, 1.87, 5.52], [-1.622, 4.668, 5.494], [-3.243, 1.862, 5.524], [-11.34, 2.821, 8.09], [-4.863, 2.817, 8.086], [-1.623, 2.802, 8.077], [-8.102, 4.698, 7.51], [-1.622, 4.657, 7.496], [-11.335, 4.674, 7.504], [-4.865, 4.671, 7.501], [-3.239, -0.039, 8.092], [-9.717, 1.877, 7.541], [-0.009, -0.035, 8.092], [-6.486, 1.875, 7.538], [-6.473, 5.602, 8.092], [-9.729, 5.605, 8.096], [-3.248, 1.851, 7.546], [-12.951, 1.854, 7.544], [-8.101, 2.837, 8.072], [-3.234, -0.08, 10.1], [-0.024, -0.07, 10.098], [-9.75, 5.618, 10.11], [-6.455, 5.611, 10.104], [-3.254, 1.821, 10.552], [-12.957, 1.83, 10.565], [-8.104, 2.886, 10.11], [-4.872, 4.672, 10.846], [-11.341, 4.685, 10.845], [-6.501, 1.883, 10.589], [-9.71, 1.891, 10.589], [-1.628, 4.626, 10.846], [-8.105, 4.736, 10.793], [-1.628, 2.775, 10.115], [-4.868, 2.824, 10.128], [-11.342, 2.835, 10.133], [-8.051, 0.999, 13.09], [-3.756, 1.048, 13.21], [-12.327, 1.026, 13.194], [-5.853, 3.976, 13.783], [-1.571, 4.052, 13.762], [-10.224, 3.953, 13.79], [-5.914, 1.215, 14.813], [-1.568, 1.143, 14.849], [-10.186, 1.219, 14.811], [-12.374, 4.997, 15.239], [-3.721, 4.999, 15.241], [-8.048, 5.035, 15.202], [-3.724, 2.322, 16.148], [-12.375, 2.322, 16.144], [-8.048, 2.342, 16.141], [-10.202, 5.242, 16.955], [-1.572, 5.212, 17.014], [-5.898, 5.241, 16.961], [-10.188, 2.139, 19.293], [-1.558, 2.126, 19.297], [-5.879, 2.137, 19.295], [-12.35, 5.06, 20.18], [-3.721, 5.064, 20.204], [-8.029, 5.068, 20.199], [-12.355, 2.322, 21.028], [-3.716, 2.321, 21.033], [-8.036, 2.324, 21.033], [-10.198, 6.196, 21.457], [-1.562, 6.19, 21.466], [-5.88, 6.202, 21.471], [-10.195, 3.387, 22.389], [-1.554, 3.387, 22.392], [-5.875, 3.381, 22.394], [-12.358, 6.353, 23.164], [-3.716, 6.377, 23.186], [-8.05, 6.375, 23.182], [-12.359, 1.767, 26.514], [-3.73, 1.852, 26.604], [-8.04, 1.85, 26.598]]}, "structure_relaxed_in_r2scan": {"lattice_angstrom": [[0.0, 5.61, 0.0], [-12.955, 0.0, 0.0], [-5.866, 0.204, 42.306]], "species": ["Bi", "Bi", "Bi", "Ni", "Ni", "Ni", "Ni", "Ni", "Ni", "Bi", "Bi", "Bi", "Bi", "Bi", "Bi", "O", "O", "O", "O", "O", "O", "O", "O", "Zn", "Zn", "Zn", "Zn", "Zn", "Zn", "Zn", "Zn", "O", "O", "O", "O", "O", "O", "O", "O", "Zn", "Zn", "Zn", "Zn", "Zn", "Zn", "Zn", "Zn", "O", "O", "O", "O", "O", "O", "O", "O", "Zn", "Zn", "Zn", "Zn", "Zn", "Zn", "Zn", "Zn", "O", "O", "O", "O", "O", "O", "O", "O", "Zn", "Zn", "Zn", "Zn", "Zn", "Zn", "Zn", "Zn", "O", "O", "O", "O", "O", "O", "O", "O", "Zn", "Zn", "Zn", "Zn", "Zn", "Zn", "Zn", "Zn", "O", "O", "O", "O", "O", "O", "O", "O", "Zn", "Zn", "Zn", "Zn", "Zn", "Zn", "Zn", "Zn", "O", "O", "O", "O", "O", "O", "O", "O", "Zn", "Zn", "Zn", "Zn", "Zn", "Zn", "Zn", "Zn", "Zn", "Zn", "Zn", "O", "O", "O", "O", "Zn", "O", "Zn", "O", "Zn", "Zn", "O", "O", "Zn", "O", "O", "O", "O", "Zn", "Zn", "O", "Zn", "Zn", "Zn", "Zn", "Zn", "Zn", "O", "O", "O", "Bi", "Bi", "Bi", "Bi", "Bi", "Bi", "Ni", "Ni", "Ni", "Ni", "Ni", "Ni", "Bi", "Bi", "Bi", "Bi", "Bi", "Bi", "Bi", "Bi", "Bi", "Bi", "Bi", "Bi", "Ni", "Ni", "Ni", "Ni", "Ni", "Ni", "Bi", "Bi", "Bi", "Bi", "Bi", "Bi", "Bi", "Bi", "Bi"], "cartesian_positions_angstrom": [[-0.021, 4.642, -16.44], [-4.343, 4.609, -16.415], [-8.659, 4.615, -16.412], [-2.178, 4.6, -14.738], [-10.823, 4.608, -14.732], [-6.499, 4.509, -14.732], [-0.023, 0.772, -14.539], [-4.323, 0.747, -14.516], [-8.682, 0.753, -14.512], [-0.024, 3.516, -13.368], [-4.348, 3.408, -13.308], [-8.652, 3.415, -13.315], [-6.5, 0.742, -12.905], [-2.235, 0.758, -12.78], [-10.77, 0.757, -12.765], [-3.172, 0.05, -10.734], [-9.783, 0.047, -10.737], [-8.116, 2.876, -10.769], [-4.836, 2.878, -10.774], [-11.34, 2.777, -10.703], [0.008, 5.592, -10.778], [-1.61, 2.783, -10.704], [-6.477, 0.077, -10.688], [-4.817, 4.735, -10.14], [-8.138, 4.731, -10.14], [0.0, 1.836, -10.13], [-1.557, 4.622, -10.107], [-11.391, 4.614, -10.101], [-3.247, 1.958, -10.061], [-9.701, 1.951, -10.06], [-6.476, 2.033, -10.096], [-8.098, 4.721, -8.157], [-4.856, 4.722, -8.157], [-1.62, 4.687, -8.118], [-11.332, 4.685, -8.114], [-12.955, 1.87, -8.114], [-3.256, 1.9, -8.095], [-9.697, 1.898, -8.093], [-6.476, 1.931, -8.132], [-12.954, 5.619, -7.505], [-6.477, 5.66, -7.54], [-1.606, 2.814, -7.512], [-11.346, 2.811, -7.51], [-9.724, 5.63, -7.509], [-3.228, 5.632, -7.511], [-4.858, 2.862, -7.496], [-8.095, 2.862, -7.497], [-9.713, 0.011, -5.524], [-11.335, 2.812, -5.522], [-6.477, 0.019, -5.55], [-8.093, 2.826, -5.52], [-3.241, 0.011, -5.526], [-4.861, 2.826, -5.52], [0.0, 0.005, -5.518], [-1.62, 2.813, -5.523], [-11.334, 4.682, -4.914], [0.0, 1.876, -4.914], [-8.091, 4.696, -4.912], [-9.715, 1.882, -4.915], [-4.862, 4.697, -4.912], [-6.477, 1.883, -4.913], [-1.621, 4.682, -4.914], [-3.239, 1.882, -4.916], [-11.336, 4.675, -2.929], [0.0, 1.87, -2.929], [-8.097, 4.675, -2.929], [-9.716, 1.87, -2.929], [-4.858, 4.675, -2.929], [-6.478, 1.87, -2.929], [-1.619, 4.675, -2.929], [-3.239, 1.87, -2.929], [-9.716, 0.0, -2.296], [-11.336, 2.805, -2.296], [-6.478, 0.0, -2.296], [-8.097, 2.805, -2.296], [-3.239, 0.0, -2.296], [-4.858, 2.805, -2.296], [0.0, 0.0, -2.296], [-1.619, 2.805, -2.296], [-9.716, 0.0, -0.316], [-11.336, 2.805, -0.316], [-6.478, 0.0, -0.316], [-8.097, 2.805, -0.316], [-3.239, 0.0, -0.316], [-4.858, 2.805, -0.316], [0.0, 0.0, -0.316], [-1.619, 2.805, -0.316], [-11.336, 4.675, 0.316], [0.0, 1.87, 0.316], [-8.097, 4.675, 0.316], [-9.716, 1.87, 0.316], [-4.858, 4.675, 0.316], [-6.478, 1.87, 0.316], [-1.619, 4.675, 0.316], [-3.239, 1.87, 0.316], [-11.336, 4.675, 2.296], [0.0, 1.87, 2.296], [-8.097, 4.675, 2.296], [-9.716, 1.87, 2.296], [-4.858, 4.675, 2.296], [-6.478, 1.87, 2.296], [-1.619, 4.675, 2.296], [-3.239, 1.87, 2.296], [-9.716, 0.0, 2.929], [-11.336, 2.805, 2.929], [-6.478, 0.0, 2.929], [-8.097, 2.805, 2.929], [-3.239, 0.0, 2.929], [-4.858, 2.805, 2.929], [0.0, 0.0, 2.929], [-1.619, 2.805, 2.929], [-9.717, 0.01, 4.92], [-11.337, 2.801, 4.924], [-6.48, 0.008, 4.919], [-8.099, 2.809, 4.926], [-3.243, 0.002, 4.917], [-4.86, 2.799, 4.923], [0.0, 0.003, 4.917], [-1.622, 2.79, 4.925], [-11.334, 4.676, 5.509], [0.003, 1.867, 5.538], [-8.098, 4.683, 5.52], [-9.716, 1.874, 5.538], [-4.863, 4.674, 5.509], [-6.481, 1.873, 5.536], [-1.621, 4.67, 5.495], [-3.245, 1.866, 5.54], [-11.334, 2.833, 8.128], [-4.87, 2.828, 8.129], [-1.622, 2.813, 8.1], [-8.1, 4.705, 7.512], [-1.623, 4.663, 7.48], [-11.335, 4.681, 7.497], [-4.866, 4.676, 7.496], [-3.237, -0.036, 8.117], [-9.715, 1.886, 7.543], [-0.011, -0.03, 8.116], [-6.487, 1.883, 7.539], [-6.469, 5.61, 8.134], [-9.729, 5.611, 8.132], [-3.253, 1.862, 7.548], [-12.947, 1.865, 7.544], [-8.098, 2.846, 8.117], [-3.218, -0.073, 10.098], [-0.037, -0.061, 10.095], [-9.755, 5.623, 10.122], [-6.442, 5.618, 10.122], [-3.248, 1.836, 10.582], [-12.956, 1.843, 10.596], [-8.101, 2.893, 10.135], [-4.857, 4.688, 10.897], [-11.35, 4.702, 10.892], [-6.499, 1.886, 10.666], [-9.705, 1.89, 10.641], [-1.623, 4.633, 10.885], [-8.1, 4.739, 10.846], [-1.624, 2.784, 10.115], [-4.876, 2.833, 10.15], [-11.329, 2.846, 10.151], [-8.046, 0.938, 13.054], [-3.802, 0.953, 13.16], [-12.257, 0.936, 13.137], [-5.873, 3.929, 13.888], [-1.562, 4.018, 13.807], [-10.191, 3.906, 13.907], [-5.92, 1.103, 14.793], [-1.552, 1.017, 14.784], [-10.156, 1.121, 14.791], [-12.364, 5.028, 15.261], [-3.709, 5.021, 15.264], [-8.034, 5.126, 15.259], [-3.725, 2.274, 16.044], [-12.346, 2.267, 16.045], [-8.035, 2.271, 16.097], [-10.23, 5.237, 16.978], [-1.566, 5.237, 17.017], [-5.834, 5.239, 16.991], [-10.203, 2.099, 19.305], [-1.564, 2.08, 19.298], [-5.874, 2.092, 19.3], [-12.352, 4.999, 20.161], [-3.737, 4.988, 20.197], [-8.031, 5.002, 20.187], [-12.358, 2.141, 21.044], [-3.719, 2.156, 21.042], [-8.041, 2.167, 21.046], [-10.198, 6.135, 21.451], [-1.562, 6.142, 21.466], [-5.884, 6.156, 21.474], [-10.207, 3.318, 22.356], [-1.549, 3.326, 22.348], [-5.885, 3.309, 22.368], [-12.36, 6.236, 23.198], [-3.711, 6.274, 23.206], [-8.051, 6.268, 23.202], [-12.368, 2.132, 26.346], [-3.777, 2.16, 26.452], [-7.998, 2.158, 26.442]]}}], "notes_on_the_results": {"notes": ["at electron barriers under 0.37 eV the Fermi level is inside r²SCAN's own conduction band, whose electrons may hold the barrier up"]}, "run_times": ["structure search with the learned potential PET-MAD, 2 runs (198 to 201 atoms): 1,205 to 1,206 s each on 16 vCPUs (AMD EPYC).", "r²SCAN relaxation in our DFT code, 2 runs (198 to 201 atoms): 515 to 831 s each on 16 vCPUs (Intel Xeon).", "r²SCAN single point in our DFT code (201 atoms): 1,409 s on 16 vCPUs (Intel Xeon).", "r²SCAN single point in our DFT code (198 atoms): 228 s on 60 vCPUs (Intel Xeon)."]}